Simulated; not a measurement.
{"formula": "WRu3", "space_group": "P-6m2", "property": "shifts of the vibrations at Γ with pressure", "method": {"name": "harmonic modes at Γ, from force constants by perturbation theory in r²SCAN, in cells with 2% less and more volume, with the shape and atoms relaxed", "program": "The DFT code, with our own scripts for the modes and their slopes", "known_error": "In our only test on a metal, Sb, the slope was nearly twice the measured one, while in 14 insulators without moments, half of 62 measured slopes, all under 10 cm⁻¹ per GPa, were met within 0.4."}, "notes": ["A Grüneisen parameter is −d ln ν/d ln V, and a slope is that times the frequency over the bulk modulus, both at zero pressure and 0 K.", "In our tests, two codes' Grüneisen parameters differed by up to 0.15 for lines above 170 cm⁻¹, and mostly by up to 0.4 for those from 90 to 150, and none under 90 was compared. For a line near 90 cm⁻¹ that pressure softens fast, they were −5.9 and −4.4.", "The k-points can move a metal's low modes far: in our tests a denser mesh raised one by half in one metal, and made a large imaginary one real in another.", "The values leave out spin–orbit coupling."], "caution": "Some of these results are doubtful; see the notes after them.", "structure": {"cell": {"a": 2.737, "c": 8.707}, "sites": [["W", "1a", 0, 0, 0], ["Ru", "1b", 0, 0, 0.5], ["Ru", "2h", "1/3", "2/3", 0.2563]], "relaxed_in": "r²SCAN", "starting_structure": "an ordered model of a disordered alloy, made by putting other elements into a structure from the Materials Project or the Crystallography Open Database and relaxing it with the learned potential PET-OMat"}, "values": {"highest_mode_slope_cm-1_per_GPa": 1.7, "highest_mode_gruneisen_parameter": 2.58, "least_gruneisen_parameter_of_modes_from_50_cm-1": 1.62, "modes": [{"frequency_cm-1": 84, "symmetry": "E′", "allowed_in": "Raman and infrared", "gruneisen_parameter": 2.2, "slope_cm-1_per_GPa": 0.6, "kinetic_energy_and_motion": "W 62%, Ru 38%"}, {"frequency_cm-1": 99, "symmetry": "E″", "allowed_in": "Raman", "gruneisen_parameter": 1.9, "slope_cm-1_per_GPa": 0.6, "kinetic_energy_and_motion": "Ru 100%"}, {"frequency_cm-1": 175, "symmetry": "A2″", "allowed_in": "infrared", "gruneisen_parameter": 3.52, "slope_cm-1_per_GPa": 1.9, "kinetic_energy_and_motion": "W 51%, Ru 49%"}, {"frequency_cm-1": 176, "symmetry": "E′", "allowed_in": "Raman and infrared", "gruneisen_parameter": 1.62, "slope_cm-1_per_GPa": 0.9, "kinetic_energy_and_motion": "Ru 99%"}, {"frequency_cm-1": 196, "symmetry": "A1′", "allowed_in": "Raman", "gruneisen_parameter": 2.49, "slope_cm-1_per_GPa": 1.5, "kinetic_energy_and_motion": "Ru 100%"}, {"frequency_cm-1": 213, "symmetry": "A2″", "allowed_in": "infrared", "gruneisen_parameter": 2.58, "slope_cm-1_per_GPa": 1.7, "kinetic_energy_and_motion": "Ru 89%"}], "bulk_modulus_GPa": 326, "percent_change_of_axes_for_1_percent_of_volume": {"a": 0.35, "c": 0.3}}, "ground_state": {"method": "r²SCAN", "program": "dft", "energy_above_hull_meV_per_atom": 131, "magnetic_order": "none"}, "notes_on_the_results": {"notes": ["If it's really a metal, free electrons largely hide the infrared lines.", "A separate calculation of its harmonic spectrum, by frozen waves, found no imaginary mode at its own wavevectors.", "The remaining notes are on the crystal's structure and ground state.", "The crystal lies 131 meV per atom above another structure of this formula, one from the Materials Project in space group P6_3/mmc."]}, "run_times": {"this_property": ["r²SCAN relaxation in a fixed cell, 5 runs (4 atoms, 4,608 k-points): from 9 s (1 step) to 14 s (3 steps) on 16 vCPUs (AMD EPYC), summing to 56 s.", "r²SCAN DFPT Γ-point phonons with their ground state, 3 runs (4 atoms, 4,608 k-points): 3.7 to 5.4 min each on 16 vCPUs (AMD EPYC), summing to 14 min.", "Together these used 4.1 vCPU-hours."]}}